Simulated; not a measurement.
{"formula": "GaSbI", "space_group": "C2/m", "property": "effective masses", "method": {"name": "r²SCAN+rVV10 without spin–orbit coupling or phonons, as the bare bands' conductivity masses, averaged over each edge's carriers at 300 K", "program": "The DFT code and BoltzTraP2 26.3.1", "known_error": "In our tests against HSE06 with spin–orbit coupling, r²SCAN's mean masses were 8% off for the electrons of 12 semiconductors and 13% off for the holes of nine, which were mostly too light."}, "notes": ["The layers lie in the ab plane.", "A carrier's mass is the harmonic mean over directions.", "The distance to the next band is the least at one k-point, among the states within 0.1 eV of the edge.", "Spin–orbit coupling on its heavy atoms can change the masses markedly.", "Coordinates of k are in the reciprocal axes of the conventional cell."], "caution": "The crystal's structure or ground state is in some doubt; see the notes after the results.", "values": {"electron_mass_mₑ": 0.33, "electron_masses_by_direction_mₑ": {"along b": 0.18, "at 22° from [101]": 0.46, "at 21° from [10−1]": 0.8}, "electron_mass_within_layers_mₑ": 0.28, "electron_density_of_states_mass_mₑ": 0.88, "effective_density_of_conduction_states_at_300_K_per_cm3": 2.1e+19, "conduction_bottom_at": "near k = (0.36, 0, 0.27)", "distance_to_the_next_conduction_band_eV": 0.7, "hole_mass_mₑ": 0.26, "hole_masses_by_direction_mₑ": {"at 11° from a": 0.12, "at 11° from the normal to the ab plane": 0.65, "along b": 0.77}, "hole_mass_within_layers_mₑ": 0.21, "hole_density_of_states_mass_mₑ": 0.36, "effective_density_of_valence_states_at_300_K_per_cm3": 5.5e+18, "valence_top_at": "zone-boundary point k = (0, 0, 0.5)", "distance_to_the_next_valence_band_eV": 1.25}, "structure": {"cell": {"a": 15.976, "b": 4.076, "c": 7.279, "beta": 113.95}, "sites": [["Ga", "4i", 0.0832, 0, 0.0724], ["Sb", "4i", 0.1923, 0, 0.8772], ["I", "4i", 0.381, 0, 0.6505]], "relaxed_in": "r²SCAN+rVV10", "starting_structure": "a calculated one from the Alexandria database"}, "ground_state": {"method": "r²SCAN+rVV10", "program": "dft", "energy_above_hull_meV_per_atom": 98, "magnetic_order": "none"}, "notes_on_the_results": {"notes": ["The remaining notes are on the crystal's structure and ground state.", "At its size, the gap in r²SCAN+rVV10 is typically 20 to 40% too narrow, by our tests, and can be under half the real one."]}, "run_times": {"this_property": ["r²SCAN+rVV10 single point with band energies, 5 runs (6 atoms, 135 k-points): from 4 s (bands at 72 k-points) to 19 s (bands at 267 k-points) on 16 vCPUs, summing to 54 s.", "r²SCAN+rVV10 single point with band energies (6 atoms, 135 k-points, bands at 1 k-point): 10 s on 4 vCPUs (Intel Xeon).", "BoltzTraP2, band interpolation and Boltzmann transport (6 atoms, 2 bands, 567 irreducible k-points): 3 s on 4 vCPUs (AMD EPYC).", "Together these used 15 vCPU-minutes."]}}